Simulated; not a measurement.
{"formula": "Ra2CaNpO6", "space_group": "C2/m", "property": "orbital make-up of the electronic states", "method": {"name": "r²SCAN+U (U = 1 eV on Np), with Löwdin's projections of the states", "program": "dft", "known_error": "We haven't tested it with a U on an f shell, and without a U another choice of orbitals often changes a share by 10 to 60% of itself, and typically moves a centre by 0.1 eV, or by 0.3 for an early metal's d and 0.7 for a metal's p."}, "notes": ["The DFT code projects the states on free atoms' orbitals, made orthogonal by Löwdin's method, and our own script averages over energy, so counts and shares are approximate.", "A shell's centre is the mean energy of the middle 80% of its filled states, over all its element's atoms, and its marks are the means around their 10% and 90% points. Its count includes its share of the bonds, so a formally empty shell has one too.", "What a shell has below the lowest energy that is counted, as in the 2s bands of N, O and F, is left out, so its count can be short.", "Energies are from the valence-band top, and states are counted down to −12 eV. A shell may have gaps between its marks, so its centre is a mean and needn't be a level. Weight in a distant band can pull a mark far out, and the centre too.", "The U lowers the filled states of the shell that it acts on and raises the empty ones, so these figures depend on its size.", "In reality the 5f states of Np are much changed by spin–orbit coupling and by correlation, which are left out, so their figures are only a rough guide.", "The shares of the highest filled and the lowest empty state are means over any states that are degenerate with them. Those within 0.3 eV can differ, since a flatter band nearby can outweigh that state.", "The rest of the states lies in shells that aren't named, such as most elements' outer s, or in no orbital, as between the atoms. Most metals' empty p shells aren't projected on, so their neighbours' counts and shares take in part of that weight.", "The empty d shells of Ra and Ca are projected on for the shares, and not for the counts.", "The d shells of Ra, Ca and Np are wide enough to take in part of the neighbours' states, so their weight in the filled states can be too high.", "The remaining notes are on the crystal's structure and ground state.", "Nearly all the compounds of Ra from which the hull is built are copies of like elements' compounds, so a missing competing phase is likelier than usual.", "The ground state's moments on neptunium are the spins alone, without the orbital moments that spin–orbit coupling brings. The real moments on neptunium, and their order, may be quite different, or they may vanish.", "With spin–orbit coupling a gap in r²SCAN+U is usually too narrow, so it needn't be nearer the real one than the gap without.", "r²SCAN+U can choose the wrong magnetic order, or give one to a crystal that really has none."], "caution": "The crystal's structure or ground state is in some doubt; see the notes after the results.", "values": {"filled_shells": {"Np 6d": {"electrons_per_atom": 1.8, "centre_eV": -2.71, "lower_mark_eV": -5.9, "upper_mark_eV": -2.2}, "Np 5f": {"electrons_per_atom": 3.6, "centre_eV": -1.12, "lower_mark_eV": -2.1, "upper_mark_eV": 0.0}, "O 2p": {"electrons_per_atom": 4.9, "centre_eV": -1.59, "lower_mark_eV": -2.9, "upper_mark_eV": -0.3}}, "shares_within_0.3_eV_of_the_valence_band_top_percent": {"O 2p": 67, "Np 5f": 25, "Ca 3d": 1, "Ra 6d": 1, "the rest": 6}, "shares_within_0.3_eV_of_the_conduction_band_bottom_percent": {"Np 5f": 86, "O 2p": 10, "Ra 6d": 2, "Ca 3d": 1, "the rest": 1}, "shares_of_the_highest_filled_state_percent": {"Np 5f": 86, "O 2p": 12, "the rest": 2}, "shares_of_the_lowest_empty_state_percent": {"Np 5f": 86, "O 2p": 7, "Ca 3d": 3, "Ra 6d": 3, "the rest": 1}}, "structure": {"cell": {"a": 10.71, "b": 6.178, "c": 6.208, "beta": 125.39}, "sites": [["Ra", "4i", 0.25, 0, 0.7489], ["Ca", "2a", 0, 0, 0], ["Np", "2d", 0, 0.5, 0.5], ["O", "4i", 0.2645, 0, 0.2265], ["O", "8j", 0.0196, 0.2637, 0.2846]], "relaxed_in": "r²SCAN+U (U = 1 eV on Np)", "starting_structure": "a guess, made by putting other elements into another crystal's structure, with its cell estimated from like compounds, by learned potentials and a fit to DFT's volumes"}, "ground_state": {"method": "r²SCAN+U", "program": "dft", "energy_above_hull_meV_per_atom": 0, "magnetic_order": "antiferromagnetic"}, "notes_on_the_results": {"notes": ["The remaining notes are on the crystal's structure and ground state.", "The crystal's relaxation began in space group P2_1/c with 20 atoms in the primitive cell, and ended within 0.03 Å of the higher symmetry of space group C2/m.", "The electrons with a U may settle in several states, and this is the lowest that a search found in this cell."]}, "run_times": {"this_property": ["r²SCAN+U single point with density of states, 2 runs (40 atoms, 36 k-points, 324-point k-mesh for the density of states, spin-polarised): 4.0 to 4.1 min each on 16 vCPUs (AMD EPYC).", "Of these, the runs added for the analysis of the shells (methods run: r²SCAN+U) used 64 vCPU-minutes.", "Of these, the runs added for the analysis of the band edges (methods run: r²SCAN+U) used 66 vCPU-minutes.", "A calculation may also rest on runs that weren't added for it."]}}